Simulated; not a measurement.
{"formula": "TmNi4In", "space_group": "F-43m", "property": "electron–phonon coupling and superconductivity", "method": {"name": "Harmonic phonons and their coupling to the electrons by linear response in r²SCAN, without spin–orbit coupling, and then the isotropic Eliashberg equations, with an assumed μ* of 0.13, the conventional value (arXiv:cond-mat/9604124), which we take at the phonons' root mean square energy", "program": "our DFT code", "known_error": "In our tests on 39 superconductors it gave 0.3 to 5.5 times the measured transition temperature, and typically 1.3 times, on 20 its λ was typically 1.5 times the value inferred from experiment, and a few metals that hardly superconduct, or don't, got transitions of up to 12 K, but no crystal in those tests has 4f moments."}, "notes": ["The mesh of phonons stands for a supercell 12 Å wide. The electrons' smearing of 0.4 eV, with which the phonons were calculated, can hide a weak charge-density wave. For the sums over the Fermi surface, the phonons and their coupling were interpolated onto a much denser mesh.", "The 4f moments of Tm, which would break the pairs and could remove any transition, are left out.", "A transition temperature of zero means that none was found down to 0.1 K.", "The remaining notes are on the crystal's structure and ground state.", "Tm is calculated as trivalent, with its 4f electrons held in the core, so their moment and levels are left out. Its PAW file is pslibrary's, regenerated with an added f projector that was set by agreement with VASP."], "structure": {"cell": {"a": 6.934}, "sites": [["Tm", "4a", 0, 0, 0], ["Ni", "16e", 0.6241, 0.6241, 0.6241], ["In", "4c", 0.25, 0.25, 0.25]], "relaxed_in": "r²SCAN", "starting_structure": "a measured one from the Crystallography Open Database"}, "values": {"electron_phonon_coupling_lambda": 0.24, "lambda_by_the_element_that_moves": {"Tm": 0.04, "Ni": 0.17, "In": 0.04}, "three_lowest_branches_share_of_lambda_percent": 19, "most_strongly_coupled_share_of_the_zone_that_gives_half_of_lambda_percent": 43, "superconducting_temperature_without_4f_moments_K": 0.0, "superconducting_temperature_at_other_mu_star_without_4f_moments_K": {"0.10": 0, "0.16": 0}, "superconducting_temperature_anisotropic_without_4f_moments_K": 0.0, "sommerfeld_coefficient_with_phonon_enhancement_mJ_per_K2_per_mol_of_formula_units": 13, "states_of_both_spins_at_fermi_level_per_eV_per_atom": 0.75, "plasma_energy_eV": 3.5, "root_mean_square_fermi_speed_1e6_m_per_s": 0.3, "coupling_weighted_logarithmic_mean_phonon_energy_meV": 17, "coupling_weighted_root_mean_square_phonon_energy_meV": 20, "lambda_times_mean_square_phonon_energy_meV2": 90, "phonon_energy_below_which_half_of_lambda_lies_meV": 16, "highest_phonon_energy_meV": 38}, "ground_state": {"method": "r²SCAN", "program": "our DFT code", "energy_above_hull_meV_per_atom": 0, "magnetic_order_without_4f_moments": "none"}, "notes_on_the_results": {"notes": ["With an eighth of the points on the mesh for the Fermi surface, λ comes out 4% lower. The full mesh's density of states is within 3% of the converged one. The phonons' own mesh wasn't refined. At q = (0.5, 0.5, 0.5) in the reciprocal axes of the cell that is given, where a distortion would double the primitive cell, the phonons are merely interpolated, so an instability there could be missed."]}, "run_times": {"this_property": ["Our DFT code, r²SCAN single point, 2 runs (6 atoms): 4 s (5×5×5 k-mesh) and 9 s (1,024 k-points) on 4 vCPUs (AMD EPYC).", "Our DFT code, r²SCAN relaxation (6 atoms, 432 k-points, 2 steps): 7 s on 4 vCPUs (AMD EPYC).", "Our DFT code, r²SCAN DFPT electron–phonon coupling with its ground state, Boltzmann resistivity and Eliashberg equations (6 atoms, 432 k-points, 16-point q-mesh, 8,192-point fine k- and q-mesh): 14 min on 16 vCPUs (AMD EPYC).", "Together these used 3.6 vCPU-hours."]}}